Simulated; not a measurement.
{"formula": "HfO2", "space_group": "Pmn2_1", "property": "phonon spectrum", "method": {"name": "harmonic phonons by finite displacements in r²SCAN", "program": "The DFT code for the forces and phonopy 4.13 for the interpolation, with our own scripts for the force constants and sums", "known_error": "In our tests of r²SCAN on insulators without moments, the highest optical frequency at Γ, without any longitudinal shift, was typically 1.3% from the measured one (91 crystals) and the entropy at 298 K 1.2% (62), with nine in ten within about 6 and 4%, but one soft polar mode was 30% too low."}, "notes": ["The force constants are from frozen waves at 14 distinct wavevectors, on a superlattice that is at least 13 Å across.", "The LO–TO splitting is from Born charges and ε∞ found by perturbation theory with r²SCAN.", "The optical frequencies at Γ are without the shift of the longitudinal modes.", "The sums over the modes are given whether or not the crystal survives to each temperature, and leave out anharmonicity and thermal expansion.", "An instability between the calculated wavevectors could be missed, as could a weak one to a uniform strain.", "The Debye temperature is that of a Debye spectrum with the same mean frequency, and can lie far from the usual one, which rests on the sound waves.", "The dispersion's lines are in the reciprocal axes of the conventional cell, and run from Γ up to the wave that doubles the primitive cell. A point with * is interpolated, which is least sure for the lowest branches, and can make a real mode imaginary. At ζ = 0 the longitudinal modes have their shift for that direction.", "Wavevectors q are in the reciprocal axes of the conventional cell.", "The values leave out spin–orbit coupling.", "The remaining notes are on the crystal's structure and ground state.", "The gap in r²SCAN is typically 20 to 30% too narrow, by our tests."], "values": {"has_imaginary_modes": false, "highest_frequency_cm-1": 725, "optical_frequencies_at_gamma_cm-1": [117, 151, 175, 233, 248, 294, 355, 438, 446, 455, 486, 598, 601, 655, 691], "highest_longitudinal_frequency_at_gamma_cm-1": 725, "frequencies_at_zone_boundary_cm-1": {"q = (0, 1/2, 0)": [73, 91, 98, 109, 172, 180, 194, 233, 393, 431, 444, 467, 485, 537, 601, 629, 657, 724], "q = (1/2, 0, 1/2)": [96, 96, 140, 140, 216, 216, 272, 272, 291, 291, 376, 376, 546, 546, 583, 583, 708, 708], "q = (0, 0, 1/2)": [100, 100, 143, 143, 193, 193, 296, 296, 367, 367, 400, 400, 535, 535, 579, 579, 711, 711], "q = (0, 1/2, 1/2)": [101, 101, 112, 112, 216, 216, 305, 305, 360, 360, 465, 465, 539, 539, 546, 546, 701, 701], "q = (1/2, 1/2, 1/2)": [104, 104, 175, 175, 210, 210, 233, 233, 316, 316, 450, 450, 489, 489, 586, 586, 706, 706], "q = (1/2, 1/2, 0)": [110, 110, 120, 120, 224, 224, 323, 323, 387, 387, 471, 471, 525, 525, 567, 567, 661, 661], "q = (1/2, 0, 0)": [110, 110, 139, 139, 212, 212, 300, 300, 353, 353, 441, 441, 544, 544, 572, 572, 677, 677]}, "dispersion_cm-1": {"(ζ, 0, 0)": {"ζ = 0": [0, 0, 0, 117, 151, 175, 248, 294, 329, 355, 438, 455, 486, 598, 601, 655, 691, 692], "ζ = 1/8*": [33, 41, 73, 130, 152, 190, 243, 298, 329, 358, 447, 448, 487, 586, 593, 651, 688, 691], "ζ = 1/4*": [68, 73, 133, 136, 175, 207, 243, 307, 337, 369, 421, 476, 489, 556, 581, 637, 682, 687], "ζ = 3/8*": [95, 102, 125, 162, 202, 204, 270, 311, 343, 383, 401, 475, 517, 541, 567, 609, 677, 682], "ζ = 1/2": [110, 110, 139, 139, 212, 212, 300, 300, 353, 353, 441, 441, 544, 544, 572, 572, 677, 677]}, "(0, ζ, 0)": {"ζ = 0": [0, 0, 0, 117, 151, 175, 233, 248, 355, 431, 438, 446, 455, 598, 601, 629, 655, 725], "ζ = 1/8*": [20, 27, 48, 116, 148, 178, 233, 244, 363, 434, 438, 444, 456, 591, 601, 630, 655, 725], "ζ = 1/4*": [41, 52, 95, 113, 138, 183, 231, 234, 380, 438, 439, 446, 460, 575, 601, 630, 656, 724], "ζ = 3/8*": [61, 76, 105, 122, 140, 187, 211, 233, 390, 434, 442, 465, 468, 553, 601, 630, 657, 724], "ζ = 1/2": [73, 91, 98, 109, 172, 180, 194, 233, 393, 431, 444, 467, 485, 537, 601, 629, 657, 724]}, "(0, 0, ζ)": {"ζ = 0": [0, 0, 0, 117, 151, 206, 233, 272, 294, 359, 446, 455, 486, 581, 601, 655, 691, 715], "ζ = 1/8*": [40, 45, 65, 115, 158, 211, 246, 274, 295, 355, 448, 453, 482, 581, 598, 638, 700, 713], "ζ = 1/4*": [75, 78, 111, 117, 174, 212, 281, 285, 297, 351, 430, 468, 472, 579, 587, 609, 709, 710], "ζ = 3/8*": [92, 106, 114, 147, 188, 200, 294, 298, 326, 365, 402, 439, 502, 566, 578, 588, 709, 712], "ζ = 1/2": [100, 100, 143, 143, 193, 193, 296, 296, 367, 367, 400, 400, 535, 535, 579, 579, 711, 711]}}, "density_of_states": {"bin_width_cm-1": 40, "percent_of_modes": [0, 2, 11, 8, 6, 7, 5, 7, 5, 5, 5, 6, 4, 6, 10, 2, 2, 9, 0]}, "mean_frequency_cm-1": 367, "mean_frequency_by_element_cm-1": {"Hf": 164, "O": 468}, "debye_temperature_of_the_mean_frequency_K": 703, "widest_gap_cm-1": 0, "zero_point_energy_meV_per_atom": 68.2, "vibrational_free_energy_meV_per_atom": {"50 K": 68, "100 K": 67, "200 K": 58, "298 K": 42, "600 K": -43, "1000 K": -210}, "vibrational_entropy_J_per_K_mol_atoms": {"50 K": 1.2, "100 K": 4.7, "200 K": 12.3, "298 K": 19.0, "600 K": 33.9, "1000 K": 46.0}, "isochoric_heat_capacity_J_per_K_mol_atoms": {"50 K": 2.8, "100 K": 7.6, "200 K": 14.7, "298 K": 18.8, "600 K": 23.0, "1000 K": 24.2}, "isochoric_specific_heat_at_298_K_J_per_g_K": 0.268, "mean_on_site_force_constant_N_per_m": {"Hf": 365, "O": 230}, "rms_displacement_along_one_axis_at_298_K_Å": {"Hf": 0.054, "O": 0.071}, "rms_displacement_along_one_axis_at_0_K_Å": {"Hf": 0.027, "O": 0.052}, "rms_displacement_by_axis_at_298_K_Å": {"Hf": {"a": 0.054, "b": 0.054, "c": 0.055}, "O": {"a": 0.071, "b": 0.067, "c": 0.075}}}, "measured": ["Measured on HfO2 (P21/c): Debye temperature 484 K (polycrystal, from elastic constants, from sonic-resonance elastic moduli).", "Measured on HfO2 (phase not stated): heat capacity 60.25 J/(mol K), or 20.08 J/(K·mol of atoms) (298.15 K).", "Measured on HfO2 (phase not stated): heat capacity 60.25 J/(mol K) (298.15 K).", "Measured on HfO2 (P21/c): heat capacity 60.3 J/(mol K) (298.15 K, evaluated compilation).", "Measured on HfO2 (P21/c): highest zone-centre phonon 773 cm⁻¹ (Raman scattering).", "Measured on HfO2 (monoclinic, P21/c): highest zone-centre phonon 774 cm⁻¹ (highest Raman-active mode, Raman spectroscopy).", "Measured on HfO2 (monoclinic, P21/c): standard entropy 14.18 cal/(mol K) (298 K).", "Measured on HfO2 (monoclinic, P21/c): standard entropy 59.4 J/(mol K) (298 K).", "Measured on HfO2 (phase not stated): standard entropy 14.18 cal/(mol K) (298 K)."], "structure": {"cell": {"a": 3.423, "b": 5.161, "c": 3.785}, "sites": [["Hf", "2a", 0, 0.238, 0], ["O", "2a", 0, 0.0554, 0.4931], ["O", "2a", 0, 0.569, 0.3456]], "relaxed_in": "r²SCAN", "starting_structure": "a calculated one from the Open Quantum Materials Database"}, "ground_state": {"method": "r²SCAN", "program": "dft", "energy_above_hull_meV_per_atom": 41, "magnetic_order": "none"}, "notes_on_the_results": {"notes": ["The zone's boundary is listed only where a wave doubles the cell. The softest mode there has 94% of its kinetic energy on Hf, and moves the atoms mostly along a. Hf moves furthest.", "The spectrum has no gap wider than 6 cm⁻¹.", "The remaining notes are on the crystal's structure and ground state.", "The crystal lies 41 meV per atom above another structure of this formula, a measured one (COD 1528988) in space group P2_1/c."]}, "run_times": {"this_property": ["r²SCAN single point, 54 runs: from 11 s (6 atoms, 256 k-points) to 42 s (12 atoms, 128 k-points) on 4 vCPUs (Intel Xeon), summing to 24 min.", "r²SCAN single point, 57 runs (24 atoms, 64 k-points): 12 to 39 s each on 16 vCPUs, summing to 22 min.", "r²SCAN DFPT permittivity and Born charges with their ground state (6 atoms, 144 k-points, further k-points of its own for the field's response): 18 s on 4 vCPUs (Intel Xeon).", "phonopy, phonon spectrum and thermal properties from given force constants (6 atoms): 3 s on 4 vCPUs (AMD EPYC).", "phonopy, phonon density of states from given force constants (6 atoms): 2 s on 4 vCPUs (AMD EPYC).", "phonopy, phonon dispersion from given force constants (6 atoms): 2 s on 4 vCPUs (AMD EPYC).", "Together these used 7.6 vCPU-hours."]}}